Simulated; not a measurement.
{"formula": "Sb2S3", "space_group": "Pnma", "property": "the elastic constants, and the bulk, shear and Young's moduli", "method": {"name": "small strains, starting from the crystal as relaxed in revPBE+D3", "program": "our DFT code", "run_in": "revPBE+D3", "as_run": ["Our DFT code strained the relaxed crystal, in revPBE+D3."], "by_quantity": ["bulk modulus: revPBE+D3, Hill's mean"], "in_general": "The cell is strained slightly along each independent direction, its atoms are relaxed, and the elastic constants are read from the stresses, in the ground state's own method and magnetic order. The moduli are Hill's means for a dense polycrystal at 0 K. They say how a perfect crystal gives at first, and nothing of when it yields or breaks. Our DFT code, VASP or ABINIT gives the forces and stresses, and our own scripts fit the constants to them. Outside our DFT code they also relax the atoms, and they correct VASP's stress for its cutoff."}, "notes": ["Our DFT code strained the relaxed crystal, in revPBE+D3."], "structure": {"cell": {"a": 10.905, "b": 3.825, "c": 10.813}, "sites": [["Sb", "4c", 0.0147, 0.25, 0.1738], ["Sb", "4c", 0.3412, 0.25, 0.965], ["S", "4c", 0.0525, 0.25, 0.6271], ["S", "4c", 0.2138, 0.25, 0.3033], ["S", "4c", 0.3757, 0.25, 0.5594]], "relaxed_in": "revPBE+D3", "starting_structure": "a measured one from the Crystallography Open Database"}, "values": {"bulk_modulus_in_GPa": 40, "shear_modulus_in_GPa": 24, "Young's_modulus_in_GPa": 61}, "notes_on_the_results": {"notes": ["Elastic constants in GPa (atoms relaxed under strains of about 1%, x along a and y in the plane of a and b): C₁₁ = 58.4, C₁₂ = 21.8, C₁₃ = 17.3, C₂₂ = 101, C₂₃ = 33.4, C₃₃ = 71.7, C₄₄ = 40.1, C₅₅ = 21.9, C₆₆ = 14.8.", "A polycrystal, by Hill's mean: bulk modulus 40.1 GPa, shear modulus 24.4 GPa, Young's modulus 60.9 GPa, Poisson's ratio 0.25."]}, "run_times": {"this_calculation": ["Our DFT code, revPBE+D3 relaxation in a fixed cell for the elastic constants, 7 runs (20 atoms, 40 k-points): from 17 s (3 steps) to 68 s (7 steps) on 16 vCPUs (Intel Xeon), summing to 4.7 min."]}}